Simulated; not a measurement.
{"formula": "C8H14CdCl2N6O2", "space_group": "P-1", "property": "relaxed structure and formation energy", "method": {"name": "r²SCAN+rVV10", "program": "dft", "known_error": "On molecular and organic crystals with hydrogen in our tests, none with a Hubbard U, it put 14 formation energies 0.1 eV per atom below their measured enthalpies, and made volumes 5% too small, on average. Its competing phases and elements may have used any of our builds. Put on one zero, their energies agreed within 0.13 meV per atom in nine of ten, but about one magnetic run in fifty ended in another state."}, "notes": ["The hull is built from a list of measured and predicted phases of these elements, in the same method. Most of those were relaxed by a learned potential and then loosely by DFT, which in a few left the potential's cell as it was.", "The formation energy leaves out zero-point energy, which matters with so much hydrogen, and in our tests those of compounds rich in N–H bonds lay 0.06 to 0.19 eV per atom below their measured enthalpies.", "The cohesive energy is relative to free atoms, and not to free molecules.", "An organic compound can lie far above the hull and still keep, since its bonds change only over high barriers.", "The groups are judged by their atoms' distances, and leave out bonds to metals.", "A label such as C1 counts that element's sites, in the structure's order.", "The formation energy is relative to hcp Cd, graphite, O₂ molecules, N₂ molecules, H₂ molecules and Cl₂ molecules.", "Our list of phases has no other structure of this formula, so none was compared.", "In a crystal of molecules, the gap in r²SCAN+rVV10 was typically 35 to 45% narrower than by G₀W₀ in our tests."], "structure": {"cell": {"a": 7.147, "b": 8.407, "c": 12.171, "alpha": 71.71, "beta": 79.45, "gamma": 73.71}, "sites": [["Cd", "2i", 0.2387, 0.276, 0.2228], ["C", "2i", 0.0406, 0.8131, 0.1656], ["C", "2i", 0.0338, 0.2498, 0.0074], ["C", "2i", 0.2158, 0.3161, 0.52], ["C", "2i", 0.2914, 0.8964, 0.3792], ["C", "2i", 0.2937, 0.1863, 0.8773], ["C", "2i", 0.3553, 0.209, 0.9828], ["C", "2i", 0.4278, 0.0391, 0.6272], ["C", "2i", 0.4337, 0.7318, 0.4364], ["O", "2i", 0.1204, 0.911, 0.3676], ["O", "2i", 0.4767, 0.8097, 0.9971], ["N", "2i", 0.0847, 0.2041, 0.9085], ["N", "2i", 0.1473, 0.7127, 0.9425], ["N", "2i", 0.1915, 0.2518, 0.0548], ["N", "2i", 0.3011, 0.9416, 0.6491], ["N", "2i", 0.387, 0.0264, 0.3407], ["N", "2i", 0.3922, 0.2073, 0.5716], ["H", "2i", 0.0464, 0.7095, 0.2468], ["H", "2i", 0.018, 0.0632, 0.8148], ["H", "2i", 0.1211, 0.2381, 0.5148], ["H", "2i", 0.1359, 0.4044, 0.5715], ["H", "2i", 0.1707, 0.6694, 0.871], ["H", "2i", 0.1889, 0.8083, 0.1226], ["H", "2i", 0.1583, 0.99, 0.6335], ["H", "2i", 0.2659, 0.7153, 0.9762], ["H", "2i", 0.2574, 0.3908, 0.4322], ["H", "2i", 0.3231, 0.2899, 0.8001], ["H", "2i", 0.3462, 0.8136, 0.6893], ["H", "2i", 0.3786, 0.6772, 0.5266], ["H", "2i", 0.3677, 0.0599, 0.8646], ["H", "2i", 0.458, 0.6362, 0.3879], ["Cl", "2i", 0.0974, 0.61, 0.7001], ["Cl", "2i", 0.455, 0.4584, 0.2177]], "relaxed_in": "r²SCAN+rVV10", "before_relaxation": {"source": "a measured one from the Crystallography Open Database", "space_group": "P-1", "cell": {"a": 7.176, "b": 8.568, "c": 12.697, "alpha": 73.3, "beta": 78.7, "gamma": 72.83}, "sites": [["Cd", "2i", 0.2369, 0.2693, 0.231], ["C", "2i", 0.0306, 0.7929, 0.1509], ["C", "2i", 0.0441, 0.2569, 0.0184], ["C", "2i", 0.2192, 0.3066, 0.5304], ["C", "2i", 0.2955, 0.8934, 0.3658], ["C", "2i", 0.3054, 0.2036, 0.8903], ["C", "2i", 0.3648, 0.2182, 0.9935], ["C", "2i", 0.4301, 0.0426, 0.6337], ["C", "2i", 0.4351, 0.7349, 0.4227], ["O", "2i", 0.1291, 0.9057, 0.3494], ["O", "2i", 0.4672, 0.8022, 0.9883], ["N", "2i", 0.0951, 0.2238, 0.9195], ["N", "2i", 0.1369, 0.713, 0.9309], ["N", "2i", 0.2005, 0.254, 0.066], ["N", "2i", 0.3062, 0.9477, 0.6506], ["N", "2i", 0.3873, 0.0216, 0.3326], ["N", "2i", 0.3921, 0.2052, 0.5836], ["H", "2i", 0.0069, 0.725, 0.2185], ["H", "2i", 0.0344, 0.1002, 0.8278], ["H", "2i", 0.1324, 0.2328, 0.5266], ["H", "2i", 0.1587, 0.3565, 0.5689], ["H", "2i", 0.1601, 0.6797, 0.8641], ["H", "2i", 0.1612, 0.7869, 0.1148], ["H", "2i", 0.1799, 0.992, 0.6438], ["H", "2i", 0.257, 0.7279, 0.9611], ["H", "2i", 0.2638, 0.3551, 0.4685], ["H", "2i", 0.3221, 0.2844, 0.8434], ["H", "2i", 0.3334, 0.8321, 0.6788], ["H", "2i", 0.3686, 0.7095, 0.4956], ["H", "2i", 0.3739, 0.0877, 0.8739], ["H", "2i", 0.4591, 0.6771, 0.3836], ["Cl", "2i", 0.0979, 0.6258, 0.6875], ["Cl", "2i", 0.4487, 0.4454, 0.2301]]}}, "values": {"formation_energy_eV_per_atom": -0.393, "energy_above_hull_meV_per_atom": 132, "cohesive_energy_eV_per_atom": 4.42, "band_gap_eV": 4.35, "gap_is_direct": false, "least_direct_gap_eV": 4.38, "density_g_per_cm3": 2.05, "volume_Å3_per_atom": 10.04, "magnetic_order": "none", "covalent_groups_of_non_metals_per_formula_unit": {"C4H7N3O": 2}, "dimensions_of_bonding": 0, "is_polar": false, "nearest_neighbours_Å": {"N–H": 1.01, "C–H": 1.09, "C–O": 1.22, "C–N": 1.32, "Cd–N": 2.21, "H–Cl": 2.38, "Cd–Cl": 2.45}, "neighbours": {"Cd": "2 N at 2.21 and 2.24 Å and 2 Cl at 2.45 Å [CdN₂Cl₂ tetrahedron, angles 101 to 117°]", "C1 and C3": "3 H at 1.09 Å and 1 N at 1.45 Å", "C2 and C7": "3 N at 1.32 to 1.36 Å", "C4 and C6": "1 O at 1.22 to 1.23 Å, 1 N at 1.36 Å and 1 C at 1.51 to 1.52 Å", "C5 and C8": "2 H at 1.09 to 1.10 Å (109 to 111° apart), 1 N at 1.45 Å and 1 C at 1.51 to 1.52 Å (N–C–C 102°)", "O1 and O2": "1 C at 1.22 to 1.23 Å", "N1 and N6": "3 C at 1.33 to 1.45 Å", "N2 and N4": "2 H at 1.01 to 1.02 Å (118° apart) and 1 C at 1.32 Å", "N3 and N5": "2 C at 1.36 Å (108° apart) and 1 Cd at 2.21 to 2.24 Å", "H1, H2, H3, H4, H6, H9, H10, H12, H13 and H14": "1 C at 1.09 to 1.10 Å", "H5 and H11": "1 N at 1.01 to 1.02 Å, facing 1 Cl at 2.38 to 2.46 Å (N–H···Cl 159 to 162°)", "H7 and H8": "1 N at 1.02 Å, facing 1 O at 1.93 to 1.98 Å (N–H···O 158 to 169°)", "Cl1": "1 Cd at 2.45 Å", "Cl2": "1 H at 2.38 Å (bonded to another atom) and 1 Cd at 2.45 Å"}, "lowest_mixture_of_other_formulas": [{"formula": "NH4CH2O2N", "space_group": "Ibam", "share_of_atoms": 0.333, "formation_energy_eV_per_atom": -0.731, "structure_is_from": "the Materials Project"}, {"formula": "Cd(NH3)2Cl2", "space_group": "C2/m", "share_of_atoms": 0.333, "formation_energy_eV_per_atom": -0.738, "structure_is_from": "the Materials Project"}, {"formula": "C", "share_of_atoms": 0.182}, {"formula": "C3H6N6", "space_group": "P2_1/c", "share_of_atoms": 0.151, "formation_energy_eV_per_atom": -0.23}], "energy_above_that_mixture_meV_per_atom": 132}, "measured": ["The calculation began from the structure of COD 2010468 (Okabe et al., Acta Crystallographica C, 1995, doi:10.1107/S0108270194010048)."], "notes_on_the_results": {"notes": ["DFT reaches this structure both by itself and after a learned potential has taken the relaxation's first steps. No distortion of lower symmetry was looked for, except any that an order of spins or orbitals brings, so the crystal may be unstable against one.", "Its volume ends 7% smaller than in the measured structure from which it began. The calculation leaves out thermal and zero-point expansion.", "The strongest bonds, judged by their lengths, form separate CdC₈O₂N₆H₁₄Cl₂ groups, and the shortest contact between those is O–H at 1.93 Å. Between atoms other than H it is O–N at 2.94 Å.", "No moments survive from a start with parallel spins.", "The band gap is indirect, from the zone-boundary point k = (0.5, 0, 0.5) to the zone-boundary point k = (0.5, 0.5, 0). The least direct gap lies at the zone-boundary point k = (0.5, 0.5, 0). Here k is in the reciprocal axes of the conventional cell."]}, "run_times": {"relaxation_and_ground_state": ["The learned potential PET-MAD, first guess at the structure, which DFT may not use (66 atoms): 50 s on 4 vCPUs (AMD EPYC).", "r²SCAN+rVV10 single point, 2 runs (66 atoms, 18 k-points, spin-polarised): 12 to 16 s each on 16 vCPUs (AMD EPYC).", "r²SCAN+rVV10 relaxation, 5 runs (66 atoms): from 8 s (18 k-points, 2 steps) to 57 s (18 k-points, 15 steps) on 16 vCPUs, summing to 3.3 min.", "r²SCAN+rVV10 single point with band energies, 3 runs (66 atoms, 18 k-points): from 19 s (bands at 31 k-points) to 31 s (bands at 95 k-points) on 16 vCPUs, summing to 79 s.", "Together these used 85 vCPU-minutes."]}}